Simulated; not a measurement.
{"formula": "IrPtSb4", "space_group": "P2_1/c", "property": "electric field gradients and quadrupole couplings", "method": {"name": "r²SCAN", "program": "dft", "known_error": "These runs use's own PAW data, which differ from the ground state's."}, "notes": ["The gradients are for atoms at rest. Vzz is the tensor's principal value of largest size. A coupling is the size of eQVzz/h, for the isotope's tabulated quadrupole moment Q (Stone, IAEA, INDC(NDS)-0833, 2021). A site's number counts its element's sites in the structure's order.", "Spin–orbit coupling is left out, which can move the gradients at and beside Ir, Pt and Sb. In our tests it moved some heavy elements' by next to nothing, and Bi's in Bi₂Se₃ by over half.", "We haven't compared a gradient at Pt with measurement, so the known error doesn't cover it."], "caution": "Some of these results are doubtful; see the notes after them.", "structure": {"cell": {"a": 6.469, "b": 6.48, "c": 6.479, "beta": 90.68}, "sites": [["Ir", "2a", 0, 0, 0], ["Pt", "2d", 0.5, 0, 0.5], ["Sb", "4e", 0.1199, 0.1284, 0.6305], ["Sb", "4e", 0.3702, 0.6246, 0.6214]], "relaxed_in": "r²SCAN", "starting_structure": "a calculated one from the Alexandria database"}, "values": {"sites": {"Ir": {"Vzz_1e21_V_per_m2": -5.02, "asymmetry": 0.4, "Vzz_axis": "at 60° to its shortest bond (to Sb)", "isotope": "191Ir", "quadrupole_coupling_size_MHz": 99.1, "highest_NQR_line_MHz": 50.8}, "Pt": {"Vzz_1e21_V_per_m2": -1.85, "asymmetry": 0.65}, "Sb1": {"Vzz_1e21_V_per_m2": -11.9, "asymmetry": 0.92, "isotope": "121Sb", "quadrupole_coupling_size_MHz": 156, "highest_NQR_line_MHz": 41.9}, "Sb2": {"Vzz_1e21_V_per_m2": -11.5, "asymmetry": 0.43, "isotope": "121Sb", "quadrupole_coupling_size_MHz": 151, "highest_NQR_line_MHz": 43.8}}}, "ground_state": {"method": "r²SCAN", "program": "dft", "energy_above_hull_meV_per_atom": 59, "magnetic_order": "none"}, "notes_on_the_results": {"notes": ["At Ir, a coarser mesh of k-points changes the gradient by 5%.", "By Löwdin's projections in the DFT code, Ir's d orbitals hold 8.20 electrons, and dxy + dx²−y² − (dxz + dyz)/2 − dz² is −0.13, with z along the axis of Vzz. These counts move charge from anions to cations, so they compare only between sites with like neighbours, and to about 0.03 electron. A positive imbalance makes Vzz more positive, but uneven p orbitals, which aren't counted, often outweigh it.", "The gradient at Pt is what is left of large parts that cancel.", "The gradient at Ir is less sure than the known error says.", "At Pt, Sb1 and Sb2, a coarser mesh of k-points may change the gradient by up to a quarter, or by 0.04 × 10²¹ V/m² where it is small.", "Where the asymmetry is near 1, Vzz's sign and axis say little."]}, "run_times": {"this_property": ["r²SCAN single point with electric field gradients (12 atoms, 686 k-points): 35 s on 16 vCPUs (Intel Xeon).", "r²SCAN single point with electric field gradients on a coarser k-mesh as a check (12 atoms, 320 k-points): 31 s on 4 vCPUs (AMD EPYC).", "r²SCAN single point (12 atoms, 320 k-points): 15 s on 16 vCPUs (AMD EPYC).", "Together these used 15 vCPU-minutes."]}}